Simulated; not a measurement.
{"material": "amorphous Al₀.₅Ga₀.₅O₁.₂₉N₀.₁₄ on Si", "family": "amorphous insulators on silicon, germanium and other cubic channels", "design": {"channel": "Si", "host": "Ga", "guest": "Al", "share": 0.5, "nitrogen": 0.1}, "what": "one cell of amorphous Al₀.₅Ga₀.₅O₁.₂₉N₀.₁₄", "formula": "Al26Ga26N8O66", "method": "Quenched from the melt with the learned potential PET-MAD, which also gave the vibrations, and relaxed with its cell in r²SCAN (our DFT code). The gap with vibrations is from one snapshot, so its difference from the gap at rest is noisy. A gap is at Γ. It passes over one filled level for every 20 anions, and up to as many empty ones that are spread over fewer than ten atoms. The optical permittivity is from r²SCAN in VASP.", "check_against_measurements": {"summary": "This method failed its check, against internal photoemission from one group on 12 channels and photoemission from seven groups on silicon. Between channels, a change in the insulator's conduction edge over the channel's valence edge was 0.68 eV off (root mean square), where 0.5 was allowed and predicting no change gives 0.70. A change of insulator was 0.69 eV off for electrons, against 0.64, and 0.87 for holes, against 0.92. Without silica, both were about twice as far off as predicting no change. Against internal photoemission, the conduction edges of insulators other than silica lay 0.5 eV too low on silicon, on average, and 0.5 eV too high on germanium. Barriers for holes were 0.7 eV too high on average, and Al₂O₃'s and HfO₂'s on silicon 0.9 to 2.3 eV too high. Nine of the alloy channels weren't compared, SiGe among them. The channel's gap, which the barrier for electrons subtracts, is unchecked, as are the density, the permittivity and the bonds.", "properties": {}}, "caveats": ["By our own rule, a cell is partly crystallised if its cations' strongest Bragg peak is over half a perfect crystal's. Glassy ones have 0.15 to 0.4 of it, and some lie between.", "The hybrid's gaps of these glasses can miss those of real films by about 2 eV either way. Silica's is 9.9 eV against a measured 8.9 (Afanas'ev and Stesmans, 2000)."], "quench_ps": 14.4, "partly_crystallised": false, "density_g_cm3": 3.992, "optical_permittivity_zz": 3.15, "gap_ev": {"r2scan": 3.078, "hse06": 4.196, "dielectric_dependent_pbe0": 5.608, "dielectric_dependent_pbe0_with_vibrations": 5.26}, "cations": {"Al": {"anions_around": 4.462, "median_bond_angstrom": 1.83}, "Ga": {"anions_around": 4.231, "median_bond_angstrom": 1.881}}, "largest_force_left_ev_angstrom": 0.055, "structure_from_learned_potential": {"lattice_angstrom": [[11.575, 0.0, 0.0], [0.0, 11.575, 0.0], [0.0, 0.0, 11.575]], "sites_fractional": [["O", 0.5713, 0.9209, 0.3299], ["O", 0.6077, 0.9591, 0.5723], ["Ga", 0.9246, 0.1635, 0.0993], ["O", 0.3518, 0.846, 0.4435], ["Ga", 0.532, 0.3777, 0.6251], ["Ga", 0.2419, 0.911, 0.1413], ["O", 0.5728, 0.4488, 0.0415], ["Al", 0.6426, 0.4033, 0.9107], ["Al", 0.5595, 0.0264, 0.4368], ["O", 0.606, 0.9, 0.0623], ["O", 0.0662, 0.3677, 0.4051], ["O", 0.7595, 0.164, 0.6392], ["Ga", 0.4143, 0.7864, 0.5845], ["Al", 0.0126, 0.8891, 0.0392], ["O", 0.8132, 0.0845, 0.0071], ["Al", 0.1801, 0.8941, 0.6688], ["O", 0.6496, 0.1001, 0.1649], ["Ga", 0.5471, 0.6059, 0.4416], ["N", 0.0099, 0.8885, 0.3796], ["Al", 0.6265, 0.5912, 0.0358], ["O", 0.4096, 0.0733, 0.4146], ["O", 0.4108, 0.9119, 0.9074], ["O", 0.6453, 0.0991, 0.8191], ["Al", 0.338, 0.7621, 0.326], ["O", 0.5343, 0.3589, 0.8017], ["O", 0.2819, 0.672, 0.969], ["Al", 0.11, 0.4378, 0.744], ["O", 0.9868, 0.3555, 0.6459], ["O", 0.853, 0.1962, 0.2411], ["O", 0.4348, 0.5855, 0.7977], ["O", 0.3859, 0.1546, 0.7761], ["Al", 0.7261, 0.6646, 0.7994], ["Ga", 0.3846, 0.6778, 0.0943], ["O", 0.4215, 0.6342, 0.3463], ["O", 0.8608, 0.8428, 0.0663], ["O", 0.0076, 0.0287, 0.13], ["Al", 0.0656, 0.7567, 0.296], ["Ga", 0.9203, 0.8332, 0.7826], ["O", 0.2534, 0.2429, 0.2894], ["O", 0.7562, 0.311, 0.899], ["N", 0.9085, 0.7008, 0.2796], ["O", 0.8834, 0.5675, 0.0425], ["Al", 0.5225, 0.1985, 0.832], ["O", 0.6384, 0.7866, 0.8144], ["Ga", 0.4289, 0.4002, 0.1023], ["Ga", 0.6965, 0.8081, 0.587], ["O", 0.1789, 0.9333, 0.9975], ["O", 0.4777, 0.4967, 0.5339], ["Ga", 0.3113, 0.5047, 0.5641], ["O", 0.6847, 0.553, 0.893], ["Ga", 0.8486, 0.5614, 0.3383], ["O", 0.2167, 0.7789, 0.7726], ["Al", 0.32, 0.9849, 0.5014], ["O", 0.026, 0.8482, 0.656], ["Al", 0.2114, 0.3106, 0.4115], ["Al", 0.3929, 0.4446, 0.8215], ["O", 0.5497, 0.232, 0.5767], ["O", 0.4216, 0.0611, 0.1632], ["O", 0.694, 0.4017, 0.5946], ["O", 0.2163, 0.5266, 0.8218], ["O", 0.8178, 0.8466, 0.485], ["N", 0.9267, 0.1807, 0.8072], ["O", 0.845, 0.277, 0.4763], ["Ga", 0.839, 0.6958, 0.1282], ["Al", 0.9821, 0.6028, 0.9298], ["N", 0.9859, 0.2983, 0.0437], ["O", 0.9715, 0.0674, 0.5892], ["Al", 0.2368, 0.5187, 0.9954], ["Ga", 0.9084, 0.2177, 0.6369], ["O", 0.3539, 0.3858, 0.68], ["N", 0.2232, 0.218, 0.5436], ["O", 0.7361, 0.6502, 0.6463], ["Ga", 0.355, 0.9964, 0.7902], ["Ga", 0.5057, 0.9222, 0.189], ["O", 0.7973, 0.9024, 0.6956], ["Al", 0.7403, 0.1031, 0.2833], ["Al", 0.8589, 0.8473, 0.3378], ["Al", 0.956, 0.9161, 0.5351], ["N", 0.3304, 0.5289, 0.1468], ["O", 0.5155, 0.6899, 0.0089], ["O", 0.5289, 0.2159, 0.977], ["O", 0.5569, 0.738, 0.5342], ["Ga", 0.0382, 0.0672, 0.8137], ["O", 0.9746, 0.9417, 0.8867], ["O", 0.1706, 0.9708, 0.5271], ["Al", 0.3377, 0.1236, 0.2787], ["Ga", 0.6957, 0.0286, 0.6841], ["O", 0.8753, 0.6896, 0.8311], ["Al", 0.3004, 0.648, 0.771], ["Ga", 0.1047, 0.1182, 0.5137], ["O", 0.0984, 0.8258, 0.1658], ["O", 0.7005, 0.5693, 0.4159], ["O", 0.1458, 0.4961, 0.6033], ["Ga", 0.9809, 0.3165, 0.8858], ["O", 0.2245, 0.0097, 0.2659], ["N", 0.3711, 0.8174, 0.1807], ["O", 0.0439, 0.7436, 0.9559], ["O", 0.9035, 0.5325, 0.4935], ["O", 0.1794, 0.0221, 0.7637], ["O", 0.1529, 0.2983, 0.7966], ["O", 0.2025, 0.6788, 0.3211], ["O", 0.0365, 0.1443, 0.3697], ["Al", 0.525, 0.1698, 0.1169], ["Al", 0.697, 0.2461, 0.5253], ["Al", 0.7621, 0.5301, 0.5557], ["O", 0.3422, 0.4055, 0.96], ["Ga", 0.0614, 0.0129, 0.283], ["O", 0.9906, 0.4736, 0.8378], ["O", 0.4658, 0.2828, 0.1959], ["O", 0.6943, 0.6464, 0.1554], ["O", 0.6678, 0.1346, 0.4111], ["N", 0.3522, 0.9222, 0.6475], ["O", 0.2798, 0.4508, 0.4134], ["O", 0.7958, 0.96, 0.2571], ["Al", 0.2963, 0.5476, 0.2995], ["Al", 0.0221, 0.443, 0.5283], ["O", 0.0927, 0.5243, 0.038], ["Ga", 0.9378, 0.2829, 0.3477], ["Al", 0.7773, 0.165, 0.8823], ["Ga", 0.9694, 0.4425, 0.1103], ["Ga", 0.2658, 0.2425, 0.6955], ["Ga", 0.7492, 0.9628, 0.0941], ["Ga", 0.5424, 0.8288, 0.9285], ["Ga", 0.1905, 0.7934, 0.9264], ["O", 0.9025, 0.4334, 0.2583], ["O", 0.3175, 0.6594, 0.6134]]}, "structure_after_r2scan": {"lattice_angstrom": [[11.573, 0.047, -0.084], [0.047, 11.263, 0.193], [-0.084, 0.193, 11.757]], "sites_fractional": [["O", 0.5724, 0.9169, 0.329], ["O", 0.6064, 0.959, 0.5674], ["Ga", 0.9155, 0.1668, 0.1019], ["O", 0.3479, 0.8591, 0.4407], ["Ga", 0.5362, 0.3781, 0.6304], ["Ga", 0.2473, 0.9224, 0.1374], ["O", 0.5749, 0.4391, 0.056], ["Al", 0.6312, 0.3916, 0.9226], ["Al", 0.5568, 0.0253, 0.4306], ["O", 0.6046, 0.8969, 0.0639], ["O", 0.0687, 0.3624, 0.4186], ["O", 0.7554, 0.1632, 0.6362], ["Ga", 0.4122, 0.7932, 0.5789], ["Al", 0.0156, 0.896, 0.0344], ["O", 0.8067, 0.0858, 0.0094], ["Al", 0.1789, 0.8963, 0.6683], ["O", 0.6483, 0.0977, 0.1654], ["Ga", 0.5478, 0.609, 0.4459], ["N", 0.014, 0.888, 0.3749], ["Al", 0.631, 0.5845, 0.0433], ["O", 0.4123, 0.0814, 0.4012], ["O", 0.4054, 0.9024, 0.9075], ["O", 0.6443, 0.0944, 0.8171], ["Al", 0.3365, 0.769, 0.3292], ["O", 0.5328, 0.3571, 0.8021], ["O", 0.2825, 0.6693, 0.9727], ["Al", 0.1056, 0.4205, 0.7489], ["O", 0.9842, 0.356, 0.6486], ["O", 0.8492, 0.1974, 0.2427], ["O", 0.4295, 0.5823, 0.7971], ["O", 0.3921, 0.15, 0.778], ["Al", 0.727, 0.6628, 0.8056], ["Ga", 0.3821, 0.6755, 0.0993], ["O", 0.4224, 0.637, 0.3489], ["O", 0.8632, 0.8453, 0.0611], ["O", 0.007, 0.0331, 0.1274], ["Al", 0.068, 0.7576, 0.2915], ["Ga", 0.9237, 0.844, 0.7854], ["O", 0.2513, 0.2568, 0.2826], ["O", 0.7554, 0.31, 0.8945], ["N", 0.912, 0.7004, 0.2786], ["O", 0.8868, 0.5717, 0.0416], ["Al", 0.5245, 0.1947, 0.833], ["O", 0.6368, 0.7846, 0.8242], ["Ga", 0.4263, 0.398, 0.1097], ["Ga", 0.7021, 0.8079, 0.5849], ["O", 0.1816, 0.9426, 0.995], ["O", 0.477, 0.4999, 0.5396], ["Ga", 0.311, 0.5045, 0.567], ["O", 0.6829, 0.5459, 0.9022], ["Ga", 0.8472, 0.5612, 0.3408], ["O", 0.2194, 0.7806, 0.7746], ["Al", 0.3126, 0.0079, 0.4983], ["O", 0.0263, 0.847, 0.6594], ["Al", 0.2149, 0.3075, 0.4104], ["Al", 0.3831, 0.439, 0.8222], ["O", 0.5477, 0.2347, 0.5694], ["O", 0.4176, 0.0546, 0.1488], ["O", 0.6966, 0.401, 0.5984], ["O", 0.2179, 0.5139, 0.8235], ["O", 0.8266, 0.8452, 0.4873], ["N", 0.9206, 0.1869, 0.8076], ["O", 0.8412, 0.2824, 0.4731], ["Ga", 0.8432, 0.6971, 0.1292], ["Al", 0.9841, 0.6084, 0.9294], ["N", 0.9717, 0.3035, 0.04], ["O", 0.9681, 0.0715, 0.5827], ["Al", 0.2374, 0.5153, 0.9969], ["Ga", 0.9031, 0.217, 0.6396], ["O", 0.3533, 0.3796, 0.6807], ["N", 0.2405, 0.1931, 0.5326], ["O", 0.7379, 0.6483, 0.6532], ["Ga", 0.355, 0.9895, 0.7864], ["Ga", 0.5063, 0.9154, 0.1898], ["O", 0.7918, 0.9, 0.6987], ["Al", 0.7382, 0.1009, 0.2832], ["Al", 0.863, 0.8448, 0.3412], ["Al", 0.9705, 0.9145, 0.5296], ["N", 0.3287, 0.5234, 0.1541], ["O", 0.5148, 0.6817, 0.0184], ["O", 0.5451, 0.2238, 0.9745], ["O", 0.557, 0.7403, 0.5365], ["Ga", 0.0559, 0.0961, 0.8208], ["O", 0.9811, 0.9573, 0.8836], ["O", 0.1618, 0.9653, 0.5256], ["Al", 0.3467, 0.1417, 0.2633], ["Ga", 0.6892, 0.0262, 0.6813], ["O", 0.8755, 0.6948, 0.8355], ["Al", 0.2957, 0.6451, 0.7655], ["Ga", 0.0992, 0.1201, 0.5096], ["O", 0.1023, 0.8293, 0.1625], ["O", 0.702, 0.5735, 0.4206], ["O", 0.1481, 0.4895, 0.6108], ["Ga", 0.9239, 0.3339, 0.8911], ["O", 0.227, 0.0222, 0.2567], ["N", 0.3697, 0.8159, 0.1819], ["O", 0.0492, 0.7503, 0.9519], ["O", 0.9058, 0.5375, 0.4952], ["O", 0.1836, 0.025, 0.7602], ["O", 0.1571, 0.2697, 0.783], ["O", 0.2041, 0.6788, 0.3228], ["O", 0.0388, 0.1473, 0.364], ["Al", 0.5253, 0.1615, 0.1084], ["Al", 0.6944, 0.2472, 0.5197], ["Al", 0.7662, 0.5317, 0.5597], ["O", 0.3457, 0.401, 0.9661], ["Ga", 0.0658, 0.0159, 0.277], ["O", 0.9888, 0.4762, 0.8369], ["O", 0.4557, 0.2632, 0.194], ["O", 0.7016, 0.6384, 0.16], ["O", 0.6665, 0.1353, 0.407], ["N", 0.3507, 0.9299, 0.6419], ["O", 0.2816, 0.4497, 0.4203], ["O", 0.7956, 0.9558, 0.2561], ["Al", 0.299, 0.5471, 0.3041], ["Al", 0.0248, 0.445, 0.5325], ["O", 0.0945, 0.5233, 0.0366], ["Ga", 0.9358, 0.284, 0.3493], ["Al", 0.7771, 0.1549, 0.8775], ["Ga", 0.9719, 0.4445, 0.113], ["Ga", 0.2736, 0.2301, 0.6848], ["Ga", 0.7482, 0.9594, 0.0964], ["Ga", 0.5408, 0.8226, 0.9341], ["Ga", 0.1977, 0.8002, 0.9265], ["O", 0.9105, 0.4354, 0.2617], ["O", 0.3121, 0.6635, 0.6113]]}, "run_times": ["r²SCAN and HSE06 on the channel's crystal in our DFT code (8 atoms): 26 s on 16 vCPUs (Intel Xeon).", "melt, quench and vibrations of the glass with PET-MAD, 6 runs (126 atoms): 3,796 to 3,954 s each on 4 vCPUs (AMD EPYC).", "r²SCAN relaxation of the glass in our DFT code, 6 runs (126 atoms): 141 to 302 s each on 16 vCPUs (AMD EPYC).", "levels of the glass in our DFT code, once with HSE06 and twice with dielectric-dependent PBE0, 6 runs (126 atoms): 407 to 602 s each on 16 vCPUs (AMD EPYC).", "melt and quench of the insulator on the channel with PET-MAD, 10 runs (244 atoms): 1,131 to 1,887 s each on 16 vCPUs (AMD EPYC, Intel Xeon).", "r²SCAN relaxation of the stack in our DFT code, 10 runs (244 atoms): 132 to 351 s each on 16 vCPUs (AMD EPYC, Intel Xeon)."]}